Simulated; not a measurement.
{"formula": "Ti4Mo2Si3C3", "space_group": "C2/c", "property": "relaxed structure and formation energy", "method": {"name": "r²SCAN", "program": "dft", "known_error": "On alloys and other crystals with few anions or none in our tests, it missed measured formation enthalpies by 0.05 eV per atom and volumes by 1.5% on average. Its competing phases and elements may have used any of our builds. Put on one zero, their energies agreed within 0.13 meV per atom in nine of ten, but about one magnetic run in fifty ended in another state."}, "notes": ["A learned potential took the relaxation's first steps, and DFT finished it. No distortion of lower symmetry was looked for, except any that an order of spins or orbitals brings, so the crystal may be unstable against one.", "The hull is built from a list of measured and predicted phases of these elements, in the same method. Most of those were relaxed by a learned potential and then loosely by DFT, which in a few left the potential's cell as it was.", "In our tests the cohesive energies of 22 transition metals missed by 0.4 eV per atom on average, and a compound carries its elements' errors in proportion.", "The states at the Fermi level are averaged over about 0.1 eV.", "A label such as Ti1 counts that element's sites, in the structure's order.", "The formation energy is relative to ω-Ti (lower in r²SCAN than its usual form), bcc Mo, diamond Si and graphite.", "Our list of phases has no other structure of this formula, so none was compared."], "values": {"formation_energy_eV_per_atom": -0.667, "energy_above_hull_meV_per_atom": 122, "cohesive_energy_eV_per_atom": 6.24, "band_gap_eV": 0.0, "states_at_fermi_level_per_eV_per_atom": 0.47, "unenhanced_sommerfeld_coefficient_mJ_per_K2_per_mol_of_atoms": 1.1, "density_g_per_cm3": 5.47, "volume_Å3_per_atom": 12.73, "magnetic_order": "none", "dimensions_of_bonding": 3, "is_polar": false, "nearest_neighbours_Å": {"Mo–C": 2.07, "Ti–C": 2.1, "Mo–Si": 2.58}, "neighbours": {"Ti1 and Ti2": "3 C at 2.10 to 2.14 Å, 3 Si at 2.69 to 2.71 Å, 4 Mo at 2.93 to 3.06 Å and 5 Ti at 3.00 to 3.05 Å", "Mo": "3 C (1 at 2.07 and 2 at 2.12 Å), 3 Si (1 at 2.58, 1 at 2.59 and 1 at 2.60 Å), 1 Mo at 2.88 Å and 8 Ti at 2.93 to 3.06 Å", "Si1 and Si2": "2 Mo at 2.58 to 2.60 Å, 4 Ti at 2.69 to 2.71 Å and 2 Si at 2.73 Å", "C1": "2 Mo at 2.07 Å and 4 Ti at 2.14 Å [CMo₂Ti₄ octahedron]", "C2": "4 Ti (1 at 2.10, 1 at 2.11 and 2 at 2.14 Å) and 2 Mo at 2.12 Å [CTi₄Mo₂ octahedron, angles 85 to 92°]"}, "lowest_mixture_of_other_formulas": [{"formula": "TiC", "space_group": "Fm-3m", "share_of_atoms": 0.417, "formation_energy_eV_per_atom": -0.98, "structure_is_from": "the Materials Project"}, {"formula": "Ti3Mo2Si3C", "space_group": "P6_3/mcm", "share_of_atoms": 0.375, "formation_energy_eV_per_atom": -0.761, "structure_is_from": "our own calculations"}, {"formula": "MoSi2", "space_group": "I4/mmm", "share_of_atoms": 0.161, "formation_energy_eV_per_atom": -0.471, "structure_is_from": "the Materials Project"}, {"formula": "Mo5Si3", "space_group": "I4/mcm", "share_of_atoms": 0.048, "formation_energy_eV_per_atom": -0.399, "structure_is_from": "the Materials Project"}], "energy_above_that_mixture_meV_per_atom": 122}, "structure": {"cell": {"a": 9.102, "b": 5.271, "c": 13.102, "beta": 103.47}, "sites": [["Ti", "8f", 0.1149, 0.0821, 0.0959], ["Ti", "8f", 0.2176, 0.0843, 0.4042], ["Mo", "8f", 0.0553, 0.4151, 0.9116], ["Si", "4e", 0, 0.8829, 0.25], ["Si", "8f", 0.1499, 0.4345, 0.2504], ["C", "4c", 0.25, 0.25, 0], ["C", "8f", 0.0856, 0.2432, 0.4999]], "relaxed_in": "r²SCAN", "before_relaxation": {"source": "a calculated one from the Open Quantum Materials Database", "space_group": "C2/c", "cell": {"a": 9.133, "b": 5.288, "c": 13.112, "beta": 103.47}, "sites": [["Ti", "8f", 0.1148, 0.0821, 0.0957], ["Ti", "8f", 0.2178, 0.0841, 0.4044], ["Mo", "8f", 0.0553, 0.4152, 0.9111], ["Si", "4e", 0, 0.8918, 0.25], ["Si", "8f", 0.1546, 0.4292, 0.2503], ["C", "4c", 0.25, 0.25, 0], ["C", "8f", 0.0852, 0.2444, 0.5]]}}, "notes_on_the_results": {"notes": ["Through its 3 C, each Ti shares edges with 2 Ti and 1 Mo, and corners with 5 Ti (Ti–C–Ti 91 to 180°) and 4 Mo. Through its 3 C, Mo shares edges with 2 Ti and 1 Mo, and corners with 8 Ti and 1 Mo (Mo–C–Mo 180°). That count leaves out Si.", "No lower state came from starting with parallel or opposed spins."]}, "run_times": {"relaxation_and_ground_state": ["The learned potential PET-MAD, first guess at the structure, which DFT may not use (24 atoms): 12 s on 4 vCPUs (Intel Xeon).", "r²SCAN single point, 11 runs: from 9 s (24 atoms, 36 k-points, spin-polarised) to 68 s (48 atoms, 60 k-points, spin-polarised, light settings) on 16 vCPUs (Intel Xeon), summing to 5.7 min.", "r²SCAN relaxation, 2 runs (24 atoms): 34 s (144 k-points, 7 steps) and 48 s (297 k-points, 6 steps) on 16 vCPUs (Intel Xeon).", "r²SCAN single point with band energies (24 atoms, 160 k-points, bands at 203 k-points): 51 s on 16 vCPUs (Intel Xeon).", "Together these used 2.1 vCPU-hours."]}}